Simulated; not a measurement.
{"material": "Mg on diamond(111)", "family": "contacts to diamond", "design": {"semiconductor": "diamond", "face": "(111)", "contact": "Mg", "termination": null}, "name": "Mg on diamond(111)", "semiconductor": "diamond", "semiconductor_face": "(111)", "contact": "Mg", "contact_structure": "hcp", "contact_space_group": "P6_3/mmc", "spin": "none, so any magnetic order is left out", "terminating_element": null, "segregated_element": null, "method": "Periodic cells of alternating semiconductor and contact, each with two interfaces and its own orientation of the contact, which takes the strain. The learned potential PET-MAD chose each cell's endings and arrangement. Our DFT code then relaxed all but the semiconductor's middle in r²SCAN (PAW, 480 eV). A barrier joins r²SCAN's Fermi level to the bulk's HSE06 band edges through the electrostatic potential in that middle, with spin–orbit coupling in the valence edge. It and the interface energy are means of the cell's two interfaces. The interface energy is against the bulk semiconductor and the strained contact, whose strain energy is the learned potential's, at the chemical potentials given, which are in the middle of any range that is left free, and against the pure element for any added atoms. That with no reservoir has each cell at the potentials that favour it least, of those that the two crystals allow. A relaxation has settled once its forces are under 0.12 eV/Å and the next step promises under 0.03 eV, or once they are under 0.35 eV/Å and two steps have gained under 0.03 eV.", "check_against_measurements": {"summary": "This method failed its comparison with measurements on such contacts. Against published hole barriers of 38 contacts on bare or terminated diamond, it was 0.62 eV off (root mean square), and 0.31 eV too high on average. The difference between two contacts or terminations was 0.66 eV off, which ties with the 0.67 eV of predicting none. Compounds and interface energies are unchecked. That comparison came before terminated faces were made to keep their order, and a rerun of most of those cases was no better. The calculated gap is 5.30 eV, against a measured 5.47 (as quoted by Baumann and Nemanich, Journal of Applied Physics 83, 2072, 1998). So these values are this method's, and aren't known to be a real contact's.", "properties": {}}, "notes": ["with one cell, the barrier is that of the arrangement found, and another search could give a different one", "every interface is clean and at 0 K; the search lets the outer 3 to 4 Å of each crystal mix, which for a reactive metal can take up most or all of the contact, as that may be only 11 Å thick", "the search is short and can miss the lowest arrangement, and the barriers have no image lowering or band bending", "the k-mesh is shifted to leave out the zone's centre, so states at a band's very edge aren't sampled; a negative barrier means that the Fermi level lies in the band, and its size is rough", "VASP supplied the band edges' small steps from the k-mesh to the true extrema, and the spin–orbit shift"], "electron_barrier_eV": 4.15, "hole_barrier_eV": 1.15, "hse06_band_gap_eV": 5.3, "interface_energy_J_per_m2": 2.8, "interface_energy_with_no_reservoir_J_per_m2": 2.8, "values_are": "means over the cells", "cells_without_a_result": 0, "barrier_standard_error_eV": 0.14, "barrier_standard_error_is": "from the 0.14 eV by which such a contact's cells usually scatter", "chemical_potentials_against_the_elements_eV": {"C": 0.0, "Mg": 0.0}, "cells": [{"contact_face": "(0001)", "contact_strains_percent": [4.7, 4.7], "area_angstrom2": 38.4, "formula": "C140Mg24", "electron_barrier_eV": 4.15, "hole_barrier_eV": 1.15, "interface_energy_J_per_m2": 2.8, "rough_electron_barriers_at_the_semiconductors_upper_and_lower_faces_from_the_field_in_its_middle_eV": [4.21, 4.09], "k_mesh": [6, 6, 1], "largest_force_eV_per_angstrom": 0.261, "relaxation_settled": true, "thickest_mixed_layer_angstrom": 0.0, "contact_atoms": 24, "contact_atoms_over_3.6_angstrom_from_the_semiconductors": 16, "structure_from_the_learned_potential": {"lattice_angstrom": [[-1.259, 6.541, 0.0], [-5.035, -4.361, 0.0], [2.484, 1.426, 35.355]], "species": ["Mg", "Mg", "Mg", "Mg", "Mg", "Mg", "Mg", "Mg", "C", "C", "C", "C", "C", "C", "C", "C", "C", "C", "C", "C", "C", "C", "C", "C", "C", "C", "C", "C", "C", "C", "C", "C", "C", "C", "C", "C", "C", "C", "C", "C", "C", "C", "C", "C", "C", "C", "C", "C", "C", "C", "C", "C", "C", "C", "C", "C", "C", "C", "C", "C", "C", "C", "C", "C", "C", "C", "C", "C", "C", "C", "C", "C", "C", "C", "C", "C", "C", "C", "C", "C", "C", "C", "C", "C", "C", "C", "C", "C", "C", "C", "C", "C", "C", "C", "C", "C", "C", "C", "C", "C", "C", "C", "C", "C", "C", "C", "C", "C", "C", "C", "C", "C", "C", "C", "C", "C", "C", "C", "C", "C", "C", "C", "C", "C", "C", "C", "C", "C", "C", "C", "C", "C", "C", "C", "C", "C", "C", "C", "C", "C", "C", "C", "C", "C", "C", "C", "C", "C", "Mg", "Mg", "Mg", "Mg", "Mg", "Mg", "Mg", "Mg", "Mg", "Mg", "Mg", "Mg", "Mg", "Mg", "Mg", "Mg"], "cartesian_positions_angstrom": [[-3.685, 2.967, -14.927], [-3.21, -0.306, -14.933], [-0.616, 1.742, -14.931], [-1.239, 5.104, -14.884], [-5.275, 2.566, -12.345], [-2.101, -1.488, -12.348], [-5.212, -1.069, -12.347], [-2.519, 1.459, -12.29], [-3.774, -2.182, -10.562], [-2.52, -0.002, -10.547], [-3.781, 2.187, -10.545], [-1.253, 2.184, -10.547], [-1.276, 6.538, -10.516], [-5.034, 0.016, -10.513], [-2.508, 4.353, -10.516], [-3.781, 0.729, -10.073], [-1.256, 0.725, -10.07], [-1.26, 5.089, -10.075], [-2.516, 2.913, -10.073], [-5.04, 2.904, -10.06], [-5.032, -1.451, -10.061], [-2.513, -1.452, -10.061], [-3.772, 0.73, -8.474], [-1.258, 0.724, -8.47], [-5.029, 2.909, -8.471], [-5.037, -1.456, -8.468], [-2.522, 2.898, -8.473], [-1.255, 5.084, -8.465], [-2.523, -1.453, -8.472], [-1.266, 3.63, -7.968], [-1.258, -0.734, -7.97], [-3.78, -0.724, -7.972], [-3.774, 3.636, -7.965], [-5.032, -2.91, -7.971], [-5.033, 1.453, -7.968], [-2.515, 1.449, -7.966], [-1.256, 3.63, -6.418], [-3.783, -0.727, -6.422], [-1.262, -0.726, -6.42], [-3.776, 3.632, -6.416], [-5.038, -2.908, -6.421], [-5.034, 1.455, -6.417], [-2.513, 1.449, -6.418], [-2.516, 4.36, -5.91], [-5.037, 0.001, -5.902], [-2.523, -0.004, -5.905], [-1.258, 2.178, -5.898], [-3.772, 2.177, -5.907], [-0.001, -0.0, -5.91], [-3.778, -2.181, -5.909], [-1.263, 2.184, -4.359], [-2.519, 4.364, -4.369], [-5.033, -0.001, -4.362], [-2.514, -0.0, -4.365], [-3.779, 2.181, -4.367], [-0.0, -0.003, -4.368], [-3.776, -2.182, -4.368], [-5.034, -1.456, -3.854], [-1.259, 5.085, -3.855], [-3.773, 0.727, -3.854], [-5.037, 2.906, -3.854], [-1.256, 0.728, -3.855], [-2.524, 2.911, -3.854], [-2.519, -1.454, -3.854], [-5.036, -1.454, -2.313], [-1.259, 5.088, -2.313], [-3.777, 0.727, -2.313], [-5.036, 2.907, -2.313], [-1.259, 0.727, -2.313], [-2.518, 2.907, -2.313], [-2.518, -1.454, -2.313], [-3.777, -0.727, -1.799], [-5.036, 1.454, -1.799], [-2.518, 1.454, -1.799], [-3.777, 3.634, -1.799], [-5.036, -2.907, -1.799], [-1.259, 3.634, -1.799], [-1.259, -0.727, -1.799], [-3.777, -0.727, -0.257], [-5.036, 1.454, -0.257], [-2.518, 1.454, -0.257], [-3.777, 3.634, -0.257], [-5.036, -2.907, -0.257], [-1.259, 3.634, -0.257], [-1.259, -0.727, -0.257], [-2.518, 0.0, 0.257], [-3.777, 2.18, 0.257], [-1.259, 2.18, 0.257], [-2.518, 4.361, 0.257], [-3.777, -2.18, 0.257], [-5.036, 0.0, 0.257], [-1.259, 6.541, 0.257], [-2.518, 0.0, 1.799], [-3.777, 2.18, 1.799], [-1.259, 2.18, 1.799], [-2.518, 4.361, 1.799], [-3.777, -2.18, 1.799], [-5.036, 0.0, 1.799], [-1.259, 6.541, 1.799], [-1.259, 0.727, 2.313], [-2.518, 2.907, 2.313], [-5.036, -1.454, 2.313], [-1.259, 5.088, 2.313], [-2.518, -1.454, 2.313], [-3.777, 0.727, 2.313], [-5.036, 2.907, 2.313], [-1.263, 0.722, 3.855], [-2.517, 2.896, 3.854], [-5.036, -1.459, 3.856], [-1.258, 5.087, 3.857], [-2.522, -1.459, 3.856], [-3.784, 0.727, 3.855], [-5.034, 2.907, 3.856], [-3.772, 3.629, 4.372], [-2.522, 1.444, 4.374], [-1.262, 3.63, 4.366], [-5.038, -2.913, 4.367], [-3.779, -0.726, 4.368], [-5.039, 1.456, 4.374], [-1.262, -0.732, 4.368], [-3.78, 3.636, 5.921], [-5.037, -2.906, 5.915], [-1.259, 3.639, 5.912], [-2.515, 1.458, 5.922], [-5.035, 1.454, 5.92], [-3.775, -0.725, 5.914], [-1.258, -0.727, 5.914], [-3.776, 2.182, 6.414], [-2.519, 4.365, 6.42], [-0.003, -0.001, 6.418], [-2.514, -0.0, 6.42], [-3.782, -2.176, 6.422], [-5.034, -0.002, 6.421], [-1.254, 2.188, 6.422], [-5.035, 0.0, 8.013], [-3.778, -2.183, 8.01], [-1.263, 2.184, 8.01], [-2.525, 4.361, 8.022], [-2.522, 0.007, 8.023], [0.001, 0.0, 8.022], [-3.777, 2.183, 8.03], [-3.767, 0.732, 8.467], [-5.041, 2.895, 8.466], [-2.526, 2.919, 8.466], [-1.257, 5.083, 8.498], [-1.259, 0.735, 8.499], [-2.528, -1.453, 8.497], [-5.036, -1.457, 8.505], [-1.259, -0.73, 10.23], [-4.811, 0.322, 10.299], [-3.61, -2.541, 10.298], [-1.662, 2.208, 10.298], [-2.588, 0.648, 12.834], [-5.702, 1.89, 12.836], [-3.072, 3.968, 12.837], [-5.048, -1.465, 12.906], [-3.788, 2.171, 15.374], [-1.262, 4.372, 15.392], [-3.147, -1.119, 15.391], [-0.664, 1.078, 15.391], [-2.558, 0.703, 17.91], [-5.053, -1.466, 17.897], [-3.143, 3.971, 17.911], [-5.678, 1.829, 17.912]]}, "structure_relaxed_in_r2scan": {"lattice_angstrom": [[-1.259, 6.541, 0.0], [-5.035, -4.361, 0.0], [2.503, 1.444, 35.341]], "species": ["Mg", "Mg", "Mg", "Mg", "Mg", "Mg", "Mg", "Mg", "C", "C", "C", "C", "C", "C", "C", "C", "C", "C", "C", "C", "C", "C", "C", "C", "C", "C", "C", "C", "C", "C", "C", "C", "C", "C", "C", "C", "C", "C", "C", "C", "C", "C", "C", "C", "C", "C", "C", "C", "C", "C", "C", "C", "C", "C", "C", "C", "C", "C", "C", "C", "C", "C", "C", "C", "C", "C", "C", "C", "C", "C", "C", "C", "C", "C", "C", "C", "C", "C", "C", "C", "C", "C", "C", "C", "C", "C", "C", "C", "C", "C", "C", "C", "C", "C", "C", "C", "C", "C", "C", "C", "C", "C", "C", "C", "C", "C", "C", "C", "C", "C", "C", "C", "C", "C", "C", "C", "C", "C", "C", "C", "C", "C", "C", "C", "C", "C", "C", "C", "C", "C", "C", "C", "C", "C", "C", "C", "C", "C", "C", "C", "C", "C", "C", "C", "C", "C", "C", "C", "Mg", "Mg", "Mg", "Mg", "Mg", "Mg", "Mg", "Mg", "Mg", "Mg", "Mg", "Mg", "Mg", "Mg", "Mg", "Mg"], "cartesian_positions_angstrom": [[-3.697, 2.98, -14.994], [-3.203, -0.302, -15.006], [-0.608, 1.768, -15.003], [-1.24, 5.123, -14.932], [-5.279, 2.56, -12.325], [-2.097, -1.489, -12.325], [-5.224, -1.061, -12.328], [-2.527, 1.457, -12.248], [-3.778, -2.181, -10.554], [-2.52, -0.004, -10.535], [-3.786, 2.183, -10.534], [-1.257, 2.188, -10.534], [-1.279, 6.538, -10.498], [-5.036, 0.014, -10.499], [-2.509, 4.35, -10.497], [-3.784, 0.725, -10.066], [-1.259, 0.729, -10.066], [-1.261, 5.09, -10.07], [-2.522, 2.911, -10.066], [-5.042, 2.911, -10.054], [-5.031, -1.455, -10.056], [-2.524, -1.456, -10.053], [-3.775, 0.727, -8.474], [-1.264, 0.728, -8.473], [-5.035, 2.91, -8.473], [-5.034, -1.458, -8.474], [-2.518, 2.904, -8.473], [-1.259, 5.085, -8.463], [-2.521, -1.455, -8.474], [-1.26, 3.629, -7.97], [-1.262, -0.728, -7.973], [-3.778, -0.726, -7.973], [-3.776, 3.633, -7.973], [-5.038, -2.911, -7.973], [-5.035, 1.454, -7.972], [-2.519, 1.454, -7.968], [-1.258, 3.628, -6.419], [-3.776, -0.729, -6.422], [-1.261, -0.729, -6.421], [-3.773, 3.627, -6.422], [-5.039, -2.91, -6.423], [-5.037, 1.449, -6.422], [-2.519, 1.449, -6.416], [-2.514, 4.358, -5.912], [-5.037, -0.004, -5.909], [-2.518, -0.004, -5.91], [-1.26, 2.176, -5.907], [-3.779, 2.174, -5.91], [-0.001, -0.005, -5.912], [-3.776, -2.185, -5.91], [-1.26, 2.184, -4.364], [-2.519, 4.36, -4.368], [-5.033, -0.004, -4.366], [-2.518, -0.004, -4.367], [-3.782, 2.182, -4.366], [-0.002, -0.001, -4.368], [-3.777, -2.181, -4.364], [-5.036, -1.455, -3.852], [-1.258, 5.085, -3.86], [-3.776, 0.726, -3.857], [-5.041, 2.906, -3.852], [-1.26, 0.728, -3.857], [-2.522, 2.907, -3.857], [-2.516, -1.457, -3.853], [-5.036, -1.454, -2.313], [-1.259, 5.088, -2.313], [-3.777, 0.727, -2.313], [-5.036, 2.907, -2.313], [-1.259, 0.727, -2.313], [-2.518, 2.907, -2.313], [-2.518, -1.454, -2.313], [-3.777, -0.727, -1.799], [-5.036, 1.454, -1.799], [-2.518, 1.454, -1.799], [-3.777, 3.634, -1.799], [-5.036, -2.907, -1.799], [-1.259, 3.634, -1.799], [-1.259, -0.727, -1.799], [-3.777, -0.727, -0.257], [-5.036, 1.454, -0.257], [-2.518, 1.454, -0.257], [-3.777, 3.634, -0.257], [-5.036, -2.907, -0.257], [-1.259, 3.634, -0.257], [-1.259, -0.727, -0.257], [-2.518, 0.0, 0.257], [-3.777, 2.18, 0.257], [-1.259, 2.18, 0.257], [-2.518, 4.361, 0.257], [-3.777, -2.18, 0.257], [-5.036, 0.0, 0.257], [-1.259, 6.541, 0.257], [-2.518, 0.0, 1.799], [-3.777, 2.18, 1.799], [-1.259, 2.18, 1.799], [-2.518, 4.361, 1.799], [-3.777, -2.18, 1.799], [-5.036, 0.0, 1.799], [-1.259, 6.541, 1.799], [-1.259, 0.727, 2.313], [-2.518, 2.907, 2.313], [-5.036, -1.454, 2.313], [-1.259, 5.088, 2.313], [-2.518, -1.454, 2.313], [-3.777, 0.727, 2.313], [-5.036, 2.907, 2.313], [-1.262, 0.725, 3.858], [-2.524, 2.905, 3.857], [-5.037, -1.46, 3.855], [-1.259, 5.086, 3.859], [-2.522, -1.459, 3.858], [-3.779, 0.722, 3.856], [-5.036, 2.904, 3.854], [-3.784, 3.63, 4.371], [-2.522, 1.45, 4.37], [-1.261, 3.63, 4.366], [-5.035, -2.914, 4.368], [-3.78, -0.732, 4.369], [-5.036, 1.451, 4.37], [-1.263, -0.731, 4.368], [-3.777, 3.625, 5.919], [-5.041, -2.918, 5.914], [-1.262, 3.628, 5.915], [-2.523, 1.445, 5.921], [-5.042, 1.447, 5.922], [-3.78, -0.736, 5.916], [-1.264, -0.735, 5.924], [-3.782, 2.172, 6.419], [-2.52, 4.352, 6.421], [-0.007, -0.006, 6.423], [-2.524, -0.009, 6.423], [-3.783, -2.19, 6.413], [-5.038, -0.011, 6.418], [-1.26, 2.173, 6.418], [-5.03, -0.009, 7.999], [-3.785, -2.195, 7.999], [-1.263, 2.185, 8.0], [-2.518, 4.347, 8.015], [-2.527, 0.001, 8.015], [0.001, -0.008, 8.014], [-3.78, 2.172, 8.022], [-3.766, 0.726, 8.455], [-5.044, 2.879, 8.449], [-2.536, 2.911, 8.452], [-1.251, 5.076, 8.478], [-1.261, 0.728, 8.476], [-2.527, -1.464, 8.471], [-5.037, -1.46, 8.494], [-1.265, -0.746, 10.169], [-4.823, 0.32, 10.274], [-3.594, -2.561, 10.27], [-1.692, 2.175, 10.273], [-2.592, 0.654, 12.906], [-5.702, 1.884, 12.906], [-3.074, 3.955, 12.896], [-5.045, -1.477, 12.966], [-3.784, 2.195, 15.352], [-1.25, 4.399, 15.38], [-3.128, -1.102, 15.383], [-0.665, 1.095, 15.374], [-2.554, 0.723, 17.91], [-5.044, -1.467, 17.888], [-3.138, 3.968, 17.91], [-5.668, 1.848, 17.912]]}}], "run_times": ["structure search with the learned potential PET-MAD (164 atoms): 883 s on 16 vCPUs (AMD EPYC).", "r²SCAN relaxation in our DFT code (164 atoms): 82 s on 16 vCPUs (AMD EPYC).", "r²SCAN single point in our DFT code (164 atoms): 561 s on 16 vCPUs (AMD EPYC)."]}